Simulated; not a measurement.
{"formula": "AlZrSbO6", "space_group": "P4_2nm", "property": "orbital make-up of the electronic states", "method": {"name": "r²SCAN, with Löwdin's projections of the states", "program": "our DFT code", "known_error": "In our tests on 61 crystals, our DFT code and VASP agreed within 0.05 eV on a centre and 1 point on a share nine times in ten, but another choice of orbitals often changes a share by 10 to 60% of itself, and typically moves a centre by 0.1 eV, or by 0.3 for an early metal's d and 0.7 for a metal's p."}, "notes": ["Our DFT code projects the states on free atoms' orbitals, made orthogonal by Löwdin's method, and our own script averages over energy, so counts and shares are approximate.", "A shell's centre is the mean energy of the middle 80% of its filled states, over all its element's atoms, and its marks are the means around their 10% and 90% points. Its count includes its share of the bonds, so a formally empty shell has one too.", "What a shell has below the lowest energy that is counted, as in the 2s bands of N, O and F, is left out, so its count can be short.", "Energies are from the valence-band top, and states are counted down to −12 eV, or −17 for Sb 5s. A shell may have gaps between its marks, so its centre is a mean and needn't be a level. Weight in a distant band can pull a mark far out, and the centre too.", "The shares of the highest filled and the lowest empty state are means over any states that are degenerate with them. Those within 0.3 eV can differ, since a flatter band nearby can outweigh that state.", "The rest of the states lies in shells that aren't named, such as most elements' outer s, or in no orbital, as between the atoms. Most metals' empty p shells aren't projected on, so their neighbours' counts and shares take in part of that weight.", "These states are calculated without spin–orbit coupling, which would split Sb 5p.", "The remaining notes are on the crystal's structure and ground state.", "The gap in r²SCAN is typically 20 to 30% too narrow, by our tests."], "structure": {"cell": {"a": 4.658, "c": 9.209}, "sites": [["Al", "2a", 0, 0, 0], ["Zr", "2a", 0, 0, 0.3315], ["Sb", "2a", 0, 0, 0.6663], ["O", "4c", 0.1839, 0.1839, 0.8373], ["O", "4c", 0.1973, 0.1973, 0.1557], ["O", "4c", 0.2049, 0.2049, 0.5073]], "relaxed_in": "r²SCAN", "starting_structure": "a calculated one from the Alexandria database"}, "values": {"filled_shells": {"Al 3p": {"electrons_per_atom": 0.7, "centre_eV": -4.19, "lower_mark_eV": -6.0, "upper_mark_eV": -2.5}, "Zr 4d": {"electrons_per_atom": 1.7, "centre_eV": -3.66, "lower_mark_eV": -6.1, "upper_mark_eV": -1.6}, "Sb 5s": {"electrons_per_atom": 0.7, "centre_eV": -8.45, "lower_mark_eV": -8.7, "upper_mark_eV": -6.7}, "Sb 5p": {"electrons_per_atom": 1.1, "centre_eV": -5.06, "lower_mark_eV": -6.2, "upper_mark_eV": -3.2}, "O 2p": {"electrons_per_atom": 5.0, "centre_eV": -2.76, "lower_mark_eV": -5.8, "upper_mark_eV": -1.0}}, "shares_within_0.3_eV_of_the_valence_band_top_percent": {"O 2p": 98, "the rest": 1}, "shares_within_0.3_eV_of_the_conduction_band_bottom_percent": {"Zr 4d": 57, "Sb 5s": 24, "O 2p": 13, "the rest": 5}, "shares_of_the_highest_filled_state_percent": {"O 2p": 99}, "shares_of_the_lowest_empty_state_percent": {"Zr 4d": 62, "Sb 5s": 23, "O 2p": 11, "the rest": 5}}, "ground_state": {"method": "r²SCAN", "program": "our DFT code", "energy_above_hull_meV_per_atom": 60, "magnetic_order": "none"}, "run_times": {"this_property": ["Our DFT code, r²SCAN single point with density of states (18 atoms, 108 k-points, 864-point k-mesh for the density of states): 21 s on 16 vCPUs (AMD EPYC)."]}}